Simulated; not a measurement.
{"formula": "Cs2CeI2Br4", "space_group": "I4/mmm", "property": "refractive index and optical absorption", "method": {"name": "r²SCAN+rVV10 by independent particles, moved to HSE06's gap, without excitons, local fields, phonons or spin–orbit coupling", "program": "dft", "known_error": "In our tests on 54 crystals with direct gaps over 1.2 eV, it missed the refractive index measured below the gap by 3% on average, while Abbe numbers were about a quarter too high, and absorption near the edge was often only half the measured."}, "notes": ["The onsets share the error of HSE06's gap. In our three tests on gaps that end in an empty f level, HSE06 without spin–orbit coupling lay 0 to 1.1 eV above the measured optical gap.", "The remaining notes are on the crystal's structure and ground state.", "r²SCAN leaves the 4f electron of trivalent Ce at the Fermi level, which can make an insulator a metal. A partly filled 4f shell has several states in r²SCAN, and a calculation can end in one that is up to 0.1 eV per atom above the lowest.", "With spin–orbit coupling a gap in r²SCAN+rVV10 is usually too narrow, so it needn't be nearer the real one than the gap without."], "caution": "Some of these results are doubtful; see the notes after them.", "values": {"refractive_index_at_long_wavelengths": 1.96, "electronic_permittivity": 3.85, "refractive_index_at_589_nm": 2.13, "refractive_index_at_589_nm_by_polarisation": {"across c": 2.07, "along c": 2.24}, "birefringence_at_long_wavelengths": 0.086, "birefringence_at_589_nm": 0.171, "abbe_number": null, "onset_of_direct_absorption_at_1_per_μm_eV": 2.41, "onset_above_band_gap_eV": 0.32, "onset_of_direct_absorption_at_10_per_μm_eV": 2.94, "direct_absorption_at_589_nm_per_μm": 0, "efficiency_of_an_ideal_solar_cell_0.5_μm_thick_by_direct_absorption_percent": 12.2}, "structure": {"cell": {"a": 7.985, "c": 11.313}, "sites": [["Cs", "4d", 0, 0.5, 0.25], ["Ce", "2a", 0, 0, 0], ["I", "4e", 0, 0, 0.2661], ["Br", "8h", 0.2455, 0.2455, 0]], "relaxed_in": "r²SCAN+rVV10", "starting_structure": "a calculated one from the Alexandria database"}, "ground_state": {"method": "r²SCAN+rVV10", "program": "dft", "energy_above_hull_meV_per_atom": 16, "magnetic_order": "none"}, "notes_on_the_results": {"notes": ["Every transition is moved up by 1.12 eV, which makes the least direct gap 2.21 eV, as in HSE06. The band gap in HSE06 is 2.08 eV, and without phonons nothing is absorbed between the two.", "The transition across r²SCAN+rVV10's least direct gap, at Γ, is forbidden or nearly so: its Kane energy 2|p|²/m is under 0.01 eV. No transition at that point up to 3.0 eV higher has a mean Kane energy of 1 eV.", "The polarisations' onsets lie close together: their spread, from where one reaches 1 per μm to where all do, is 0.01 eV.", "Up to 9 eV, the mean ε₂, smoothed by 0.1 eV, has 5 peaks, of which the lowest in energy and the most prominent are 2.7 at 3.1 eV, 2.2 at 5.8 eV, 2.3 at 6.6 eV and 5.1 at 8.4 eV.", "The mean index rises by 0.1932 from 656 to 486 nm, for an Abbe number of 5.9, which doesn't count, since the crystal absorbs at or near those wavelengths.", "Sunlight (AM1.5G) offers 12.8 mA/cm² above the band gap of 2.08 eV, of which a film 500 nm thick on a mirror, with no reflection at its front, absorbs 7.5 by direct transitions. With only the radiative loss of a perfect absorber with that gap, a film's efficiency would be 12.2%. That is as uncertain as the absorption near the edge.", "The shift exceeds the gap that it corrects, so the strength of the absorption near the edge is uncertain. If p, d or f levels of I form a band edge, spin–orbit coupling mixes them, which can brighten a weak or forbidden transition, though not one that parity forbids. r²SCAN+rVV10 misplaces the f levels of Ce, so the transitions from or to them are unreliable.", "Spin–orbit coupling, which is left out, narrows the least direct gap by 0.29 eV, and may move the onsets by as much. The absorption at 589 nm could then be much stronger. A solar cell's efficiency could be far from this one.", "The remaining notes are on the crystal's structure and ground state.", "At its size, the gap in r²SCAN+rVV10 is typically 20 to 40% too narrow, by our tests, and can be under half the real one.", "Its Ce comes out tetravalent, with no moment, which is doubtful in a compound without N, O, F or Cl: in our tests Ce was trivalent in all 30 such compounds that had a gap and a measured structure, though most of their formulas ask for that. So the real crystal, if it exists, may have moments on Ce, and then a narrower gap or none, whatever the method's usual error."]}, "run_times": {"this_property": ["HSE06 single point with band energies (9 atoms, 75 k-points, bands at 4 k-points): 2.3 min on 16 vCPUs (AMD EPYC).", "r²SCAN+rVV10 single point with independent-particle optics (9 atoms, 75 k-points, 119 bands, k·p interpolation between the k-points): 57 s on 4 vCPUs (AMD EPYC).", "r²SCAN+rVV10 single point with independent-particle optics (9 atoms, 75 k-points, 1 k-point for the optics, 29 empty bands): 51 s on 4 vCPUs (AMD EPYC).", "Together these used 43 vCPU-minutes."]}}